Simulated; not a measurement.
{"formula": "Tl2O3", "space_group": "R-3c", "property": "plasma frequency and Fermi velocity", "method": {"name": "r²SCAN", "program": "The DFT code and BoltzTraP2 26.3.1", "known_error": "In our tests on 28 metals, its plasma frequencies missed the measured ones by 13% in the median and were mostly too high, most of all in the magnets Fe and FeSn, at 1.7 and 2.6 times the measured."}, "notes": ["The sums over the Fermi surface are at 300 K, without spin–orbit coupling. The plasma frequency is Drude's, unscreened. All electrons are taken to have one mean free path λ, which isn't calculated. Correlations that make electrons heavier are left out."], "caution": "Some of these results are doubtful; see the notes after them.", "structure": {"cell": {"a": 5.782, "c": 14.912}, "sites": [["Tl", "12c", 0, 0, 0.1384], ["O", "18e", 0.2927, 0, 0.25]], "relaxed_in": "r²SCAN", "starting_structure": "a calculated one from the Materials Cloud three-dimensional crystals database, as copied in the data set Massive Atomic Diversity"}, "values": {"plasma_frequency_eV": 0.68, "rms_fermi_velocity_1e5_m_per_s": 2.38, "resistivity_times_mean_free_path_1e-16_ohm_m2": 418, "lowest_plasma_frequency_eV": 0.67, "highest_plasma_frequency_eV": 0.68, "resistivity_times_mean_free_path_along_best_axis_1e-16_ohm_m2": 389, "resistivity_times_mean_free_path_along_worst_axis_1e-16_ohm_m2": 491}, "ground_state": {"method": "r²SCAN", "program": "dft", "energy_above_hull_meV_per_atom": 23, "magnetic_order": "none"}, "notes_on_the_results": {"notes": ["The plasma frequency is 0.68 eV in the ab plane and 0.67 along c, with a root mean square of 0.68. On their own k-mesh, these sums have 0.045 states per eV and atom at the Fermi level.", "The resistivity times λ is 389 × 10⁻¹⁶ Ω m² in the ab plane and 491 along c, with a harmonic mean of 418.", "These figures aren't quite converged: between the two densest k-meshes that were used, the plasma frequency differs by 5%.", "A check of the slopes at some points suggests that the interpolation makes the plasma frequency about 4% too low.", "In this method it has few carriers, whose number rests on a slight overlap of the bands, so these figures are only rough.", "The remaining notes are on the crystal's structure and ground state.", "The crystal lies 23 meV per atom above another structure of this formula, a measured one (COD 1535188) in space group Ia-3.", "The ground state's bands, in r²SCAN, touch or overlap only slightly, and that functional can close a real gap.", "Spin–orbit coupling takes the ground state's density of states at the Fermi level from 0.04 to 0.00 per eV per atom."]}, "run_times": {"this_property": ["r²SCAN single point with band energies (10 atoms, 7×7×7 k-mesh, bands at 65 k-points): 12 s on 4 vCPUs (AMD EPYC).", "r²SCAN single point with band energies, 14 runs (10 atoms, 7×7×7 k-mesh): from 8 s (bands at 320 k-points) to 42 s (bands at 2,168 k-points) on 16 vCPUs (AMD EPYC), summing to 4.7 min.", "BoltzTraP2, band interpolation and Boltzmann transport, 5 runs (10 atoms, 5 bands): from 4 s (65 irreducible k-points) to 59 s (3,009 irreducible k-points) on 4 vCPUs (Intel Xeon), summing to 82 s.", "BoltzTraP2, band interpolation and Boltzmann transport (10 atoms, 5 bands, 8,672 irreducible k-points): 5.0 min on 32 vCPUs (AMD EPYC).", "Together these used 4.0 vCPU-hours."]}}